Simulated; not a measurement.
{"formula": "Ca2Ge", "space_group": "Pnma", "property": "point defect", "of": {"defect": "N on Ge's site"}, "method": {"name": "r²SCAN supercell at one k-point, searched from several starting structures in PBEsol, corrected for its size, and set against HSE06's band edges", "program": "VASP 6.6.1, with our DFT code for the band edges and the permittivity, and pydefect 0.10.1 for the correction", "known_error": "Twenty donors' levels were 0.15 eV from measured ones on average, but the seven deeper than 0.1 eV were 0.4 off and the worst 1.4; formation energies were 0.5 eV off for Schottky and Frenkel pairs, nearly all in halides, and a like calculation of neutral oxygen vacancies was 0.8 eV off."}, "notes": ["Charges from +1 to −3 were calculated, in a supercell of 48 atoms whose images lie 11.8 Å apart. There, at one mean-value k-point, away from Γ, VASP relaxed 20 defect structures with PBEsol, and then, with r²SCAN, the best at each charge that the defect held. A relaxation stops, often at its first step in the second functional, once it is predicted to gain under 4 meV more in the first or 8 meV in the second, and that gain is counted. One that runs out of steps may have up to 50 meV left. The size correction (after Kumagai and Oba) uses a static permittivity of 23 to 27 by axis.", "N₂ is taken as no richer than at 1000 K and 1 bar, and all else is at 0 K."], "caution": "Some of these results are doubtful; see the notes after them.", "structure": {"cell": {"a": 7.654, "b": 4.832, "c": 9.015}, "sites": [["Ca", "4c", 0.0188, 0.25, 0.1768], ["Ca", "4c", 0.1531, 0.25, 0.5757], ["Ge", "4c", 0.2536, 0.25, 0.8966]], "relaxed_in": "r²SCAN", "starting_structure": "a calculated one from the Materials Project"}, "values": {"host_band_gap_eV": 0.74, "stable_charges": [1, 0], "transition_levels": [{"charges": "+1/0", "above_valence_band_eV": 0.44, "below_conduction_band_eV": 0.3}], "formation_energy_with_fermi_level_at_valence_band_top_eV": {"+1": 0.86, "0": 1.3, "-1": 2.18, "-2": 3.06}, "formation_energy_with_fermi_level_in_mid_gap_eV": 1.23, "growth_for_these_energies": {"favours_the_defect": "most", "chemical_potentials_from_elements_at_0_K_eV": {"N": -1.59, "Ge": -1.04}, "in_equilibrium_with": ["solid Ca₆Ge₂N from Alexandria"]}, "unpaired_electrons": {"+1": 0, "0": 1}, "capture_of_a_carrier": {"charge_before": 0, "captures": "hole", "zero_phonon_line_eV": 0.44, "relaxation_energy_eV": 0.27, "mean_phonon_energy_meV": 30, "huang_rhys_factor": 9.2, "classical_barrier_to_nonradiative_capture_eV": 0.03, "emission_peak_if_radiative_eV": null, "emission_width_at_300_K_eV": null}}, "ground_state": {"method": "r²SCAN", "program": "our DFT code", "energy_above_hull_meV_per_atom": 0, "magnetic_order": "none"}, "notes_on_the_results": {"notes": ["Aligned by the mean electrostatic potential, HSE06's valence-band top lies 0.06 eV below r²SCAN's, and its conduction-band bottom 0.08 eV above r²SCAN's, whose gap is 0.60 eV with the supercell's settings. Unless it is said below, a deep level stays put while those edges move, so its depth changes by that edge's shift.", "No negative state was found to be stable in the gap (though the crossing (0/−1) lies only 0.14 eV inside the conduction band).", "At a charge of +1, it has 5 Ca at 2.31 to 2.39 Å, where Ge had 9 Ca at 2.99 to 3.58 Å (of which 5 Ca are now 4.62 to 4.71 Å away), and lies 1.7 Å off the site. At a charge of 0, with one unpaired electron, it has 5 Ca at 2.30 to 2.35 Å, where Ge had 9 Ca at 2.99 to 3.58 Å (of which 5 Ca are now 4.68 to 4.86 Å away), and lies 1.9 Å off the site.", "At a charge of 0 the defect can capture a hole from the valence-band top, which frees 0.44 eV. The atoms then move, by 2.5 amu^½ Å in mass-weighted distance, and give 0.27 eV to phonons, so the emission peaks at 0.17 eV. Of that relaxation, 0.08 eV is the correction for the cell's size, mostly for the ions' polarisation beyond it. The motion and its forces are only those within the cell. By the forces that set off that motion, the phonons' mean energy is 30 meV, and so the Huang–Rhys factor is 9.2. That makes the band 0.21 eV wide at half its height in the cold, and 0.29 eV at 300 K. The two states' parabolas cross 0.03 eV up, which is the classical barrier to capture without light. Any error in HSE06's gap passes into these energies. Stiff modes rule the phonons' mean energy, so the Huang–Rhys factor is a lower bound. By these energies so much of what the capture frees goes to phonons that it would hardly give light, so its peak and width are only for information. In our tests in GaN, this method's emission peaks were 0.15 to 0.9 eV too low.", "With the Fermi level at the valence-band top, the formation energy is 4.58 eV at a charge of −3. By these runs that charge is never stable, and in a larger cell the defect may not keep it.", "At a charge of −2, where it isn't stable, the last carriers may be the band's own, which only so small a cell holds near the defect. Only the nearest neighbours are listed, so longer bonds may be left out.", "Another form of this crystal is 1 meV per atom lower, so this one may be unstable to a distortion that this supercell can't hold.", "The remaining notes are on the crystal's structure and ground state.", "At its size, the gap in r²SCAN is typically 20 to 40% too narrow, by our tests, and can be under half the real one."]}, "run_times": {"this_property": ["Our DFT code, r²SCAN single point (12 atoms, 45 k-points): 9 s on 4 vCPUs (AMD EPYC).", "Our DFT code, HSE06 single point with band energies (12 atoms, 54 k-points, bands at 3 k-points): 2.9 min on 16 vCPUs (AMD EPYC).", "Our DFT code, r²SCAN single point with band energies (12 atoms, 72 k-points, bands at 4 k-points): 10 s on 4 vCPUs (AMD EPYC).", "Our DFT code, r²SCAN DFPT Γ-point phonons, permittivity and Born charges with their ground state (12 atoms, 120 k-points, further k-points of its own for the field's response): 1.8 min on 16 vCPUs (AMD EPYC).", "pydefect, finite-size charge corrections, 23 runs: 2 s each on 4 vCPUs (AMD EPYC), summing to 46 s.", "Its runs, timed or not, include those on the perfect crystal, and any on an element, but not those behind its hull of competing phases."]}}